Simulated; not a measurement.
{"formula": "Ba2Pd6ZnP", "space_group": "R-3m", "property": "optical response and colour of a metal", "method": {"name": "r²SCAN", "program": "dft", "known_error": "In our tests on 21 metals, its reflectance near 633 nm missed the measured one by 4 percentage points in the median, but by 19 to 28 in copper, TiN and AuAl₂, and in an earlier test by 38 in VN."}, "notes": ["The spectrum is that of independent particles, without local fields or spin–orbit coupling. The free electrons' damping isn't calculated, but taken as 0.1 eV. The transitions between bands are smeared by 0.1 eV, and their lifetimes, which would smooth peaks and dips, are left out.", "A reflectance is a flat surface's at normal incidence, and the colour is that of its mirror reflection in daylight. They and ε are means over polarisations. The film is free-standing and has that mean ε, and the sunlight is AM1.5G. The sphere is far smaller than the wavelength, and a value for a range is a mean over photon energy. The dip is the lowest clear local minimum from 390 to 750 nm, and its place is only rough.", "The lowest plasmon is taken as the first energy at which ε₁ rises through zero with an ε₂ under 2, or under 5 if that zero is sharp. The strongest peak of energy loss can lie far higher. Over 8 eV ε₁ often grazes zero, so the plasmon can be many eV wide, and another zero could have counted. Its energy hasn't been tested against measurement."], "structure": {"cell": {"a": 6.45, "c": 17.607}, "sites": [["Ba", "6c", 0, 0, 0.2832], ["Pd", "18h", 0.1407, 0.8593, 0.1147], ["Zn", "3a", 0, 0, 0], ["P", "3b", 0, 0, 0.5]], "relaxed_in": "r²SCAN", "starting_structure": "a calculated one from the Alexandria database"}, "values": {"unscreened_plasma_energy_of_free_electrons_eV": 1.49, "least_unscreened_plasma_energy_over_polarisations_eV": 0.98, "polarisation_of_plasmon_and_onset": "across c", "lowest_plasmon_eV": 19.21, "interband_onset_eV": null, "reflectance_percent": {"450 nm": 51, "550 nm": 50, "633 nm": 52, "650 nm": 53}, "permittivity_at_633_nm": {"ε1": 1.9, "ε2": 19}, "dip_in_reflectance": {"wavelength_nm": 520, "reflectance_percent": 48}, "interband_ε2": {"0.5 eV": 24, "0.75 eV": 20, "1 eV": 30, "1.25 eV": 27, "1.5 eV": 24, "2 eV": 18, "3 eV": 9.9, "5 eV": 5.2}, "colour_CIELAB": {"L*": 76, "a*": 2, "b*": -1, "C*": 2}, "sunlight_absorbed_by_an_opaque_piece_percent": 48, "daylight_through_a_10_nm_film_percent": 27, "width_of_hyperbolic_range_eV": 0.0, "absorption_of_a_small_sphere_in_water_um2_per_um3": {"400 to 700 nm": 19, "700 to 1350 nm": 4.5}, "mean_interband_ε2_from_800_to_2500_nm": 24}, "ground_state": {"method": "r²SCAN", "program": "dft", "energy_above_hull_meV_per_atom": 57, "magnetic_order": "none"}, "notes_on_the_results": {"notes": ["The free electrons' plasma energy is 1.49 eV (1.7 across c and 1.0 along c). The plasmon is given for light polarised across c, where the crystal conducts best. That polarisation's ε₁ first rises through zero at 0.23 eV, but with an ε₂ of 69 that is too damped to count as a plasmon. The lowest zero that is sharp, or has little loss, is the plasmon at 19.21 eV.", "Up to 8 eV, the mean ε₂ of the transitions between bands has a local peak of 31 at 1.1 eV. For light polarised across c, the ε₂ of the transitions between bands is already over 1 at 0.3 eV, the lowest energy that is looked at, so no onset is given. A clear window, in which it stays under 1 just above the plasmon, is looked for only where the plasmon lies under 5 eV.", "At 633 nm, by axis, ε is −1.8 + 17i across c and 9.2 + 21i along c. Depending on the polarisation, it reflects 53% across c and 50% along c, a contrast of 3 points.", "The absorption of a small sphere of it in water has no strong, clear peak between 0.5 and 5 eV, but rises to 76 μm² per μm³ by 5 eV. The sphere's plasmon needs ε₁ near −3.5 and a small ε₂.", "From 1.45 eV to 2.40 eV, ε₁ is negative for one polarisation and positive for another, and that is the widest of several such stretches. But to count as hyperbolic it has to be larger in size than ε₂ in both, and no such range is 0.05 eV wide. Within that stretch it comes nearest at 1.60 eV, where ε is −3.2 + 23i across c and 15 + 17i along c.", "The remaining notes are on the crystal's structure and ground state.", "The crystal's relaxation began in space group C2/m with 10 atoms in the primitive cell, and ended within 0.03 Å of the higher symmetry of space group R-3m."]}, "run_times": {"this_property": ["r²SCAN single point with independent-particle optics (10 atoms, 294 k-points, 174 bands, k·p interpolation between the k-points): 42 s on 16 vCPUs (AMD EPYC)."]}}